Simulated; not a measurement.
{"formula": "SrCd2Sb2", "space_group": "P-3m1", "property": "electric field gradients and quadrupole couplings", "method": {"name": "r²SCAN+rVV10", "program": "dft", "known_error": "In our tests on 74 crystals, 83 quadrupole couplings of various elements lay typically 10% from the measured ones, and within 25% four times in five, though small ones can be far off."}, "notes": ["The gradients are for atoms at rest. Vzz is the tensor's principal value of largest size. A coupling is the size of eQVzz/h, for the isotope's tabulated quadrupole moment Q (Stone, IAEA, INDC(NDS)-0833, 2021).", "Spin–orbit coupling is left out, which can move the gradients at and beside Sb. In our tests it moved some heavy elements' by next to nothing, and Bi's in Bi₂Se₃ by over half.", "The remaining notes are on the crystal's structure and ground state.", "The ground state's two gaps alone don't show whether spin–orbit coupling has inverted the bands.", "With spin–orbit coupling a gap in r²SCAN+rVV10 is usually too narrow, unless the bands are inverted, so it needn't be nearer the real one than the gap without."], "caution": "The crystal's structure or ground state is in some doubt; see the notes after the results.", "structure": {"cell": {"a": 4.723, "c": 7.816}, "sites": [["Sr", "1a", 0, 0, 0], ["Cd", "2d", "1/3", "2/3", 0.3691], ["Sb", "2d", "1/3", "2/3", 0.7496]], "relaxed_in": "r²SCAN+rVV10", "starting_structure": "a measured one from the Crystallography Open Database"}, "values": {"sites": {"Sr": {"Vzz_1e21_V_per_m2": 0.53, "asymmetry": 0.0, "isotope": "87Sr", "quadrupole_coupling_size_MHz": 3.92, "highest_NQR_line_MHz": 0.654}, "Cd": {"Vzz_1e21_V_per_m2": 1.28, "asymmetry": 0.0}, "Sb": {"Vzz_1e21_V_per_m2": -2.16, "asymmetry": 0.0, "Vzz_axis": "along c (towards a neighbouring Cd)", "isotope": "121Sb", "quadrupole_coupling_size_MHz": 28.3, "highest_NQR_line_MHz": 8.5}}}, "ground_state": {"method": "r²SCAN+rVV10", "program": "dft", "energy_above_hull_meV_per_atom": 0, "magnetic_order": "none"}, "notes_on_the_results": {"notes": ["By Löwdin's projections, Sb's p orbital along the axis of Vzz holds 1.50 electrons, and the two across it 1.46 each on average. These counts move charge from anions to cations, so they compare only between sites with like neighbours, and to about 0.03 electron. In our tests an imbalance of under 0.2 electron followed the gradient poorly.", "The remaining notes are on the crystal's structure and ground state.", "In r²SCAN+rVV10, a gap as narrow as this crystal's is often half the real one, or less."]}, "run_times": {"this_property": ["r²SCAN+rVV10 single point with electric field gradients (5 atoms, 288 k-points): 9 s on 4 vCPUs (AMD EPYC).", "r²SCAN+rVV10 single point (5 atoms, 288 k-points): 10 s on 4 vCPUs (AMD EPYC).", "Together these used 76 vCPU-seconds."]}}